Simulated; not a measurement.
{"formula": "Ba2LaTeO6", "space_group": "C2/m", "property": "band gap", "method": {"name": "HSE06, without phonons or spin–orbit coupling", "program": "dft", "known_error": "In our tests HSE06 left no gap in two magnets that are measured to have one of about 1 eV or more."}, "notes": ["The calculation keeps the crystal's symmetry, so it could miss a gap that needs orbitals or charges to order, or atoms to pair.", "The remaining notes are on the crystal's structure and ground state.", "Without a U, r²SCAN can turn an insulating oxide or halide with moments into a metal.", "r²SCAN can give a metal moments that are too large, or that the real one lacks, and can choose the wrong order."], "caution": "Some of these results are doubtful; see the notes after them.", "values": {"band_gap_eV": 0.0, "sizes_of_the_largest_moments_within_atomic_spheres_μB": {"Te": 0.14, "O": 0.12}}, "structure": {"cell": {"a": 10.652, "b": 6.162, "c": 6.232, "beta": 125.16}, "sites": [["Ba", "4i", 0.2478, 0, 0.7404], ["La", "2a", 0, 0, 0], ["Te", "2d", 0, 0.5, 0.5], ["O", "4i", 0.2687, 0, 0.1954], ["O", "8j", 0.0405, 0.2645, 0.31]], "relaxed_in": "r²SCAN", "starting_structure": "a calculated one from the Alexandria database"}, "ground_state": {"method": "r²SCAN", "program": "dft", "energy_above_hull_meV_per_atom": 136, "band_gap_eV": 0.0, "band_gap_with_spin_orbit_eV": 0.0, "magnetic_order": "ferromagnetic", "kind_of_order_is_decided_in_this_method": false}, "notes_on_the_results": {"notes": ["The bands touch, cross or nearly do, so any gap is under 0.05 eV.", "The band edges aren't followed once the gap has closed, so how far the bands overlap or have crossed is unknown.", "It isn't counted as a half-metal in HSE06: the majority spin has a gap of 2.67 eV, but the Fermi level lies at or beyond its lower edge.", "HSE06's run for the gap ends with other moments than the ground state's: the net moment per formula unit goes from 0.54 to 1.00 μB.", "The remaining notes are on the crystal's structure and ground state.", "The magnetic order is undecided, since no order with opposed spins was tried.", "By the formula's charges, its Te has a partly filled s shell, so in the real crystal those ions may split into two valences, and have no moments. In our tests the lowest forms of BaBiO₃, SrBiO₃ and BiO₂ had two Bi sites and no moments."]}, "run_times": {"this_property": ["HSE06 single point with band energies (10 atoms, 105 k-points, bands at 5 k-points, spin-polarised): 41 s on 16 vCPUs (AMD EPYC)."]}}